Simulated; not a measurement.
{"formula": "Zn4P6N12S", "space_group": "I-43m", "property": "point defect", "of": {"defect": "F on S's site"}, "method": {"name": "DD-RSH-CAM supercell at one k-point, with the atoms held where r²SCAN left them after a search in PBEsol, and corrected for its size", "program": "VASP 6.6.1, with our DFT code for the band gap and the permittivities, and pydefect 0.10.1 for the correction", "known_error": "Seventeen donors' levels were 0.19 eV from measured ones on average, but the six deeper than 0.1 eV were 0.4 off and the worst 1.7."}, "notes": ["Only the nearest neighbours are listed, so longer bonds may be left out.", "The remaining notes are on the crystal's structure and ground state.", "The gap in r²SCAN is typically 20 to 30% too narrow, by our tests."], "structure": {"cell": {"a": 8.176}, "sites": [["Zn", "8c", 0.1658, 0.1658, 0.1658], ["P", "12d", 0.25, 0.5, 0], ["N", "24g", 0.1401, 0.1401, 0.41], ["S", "2a", 0, 0, 0]], "relaxed_in": "r²SCAN", "starting_structure": "a calculated one from the Materials Project"}, "values": {"host_band_gap_eV": 6.84, "stable_charges": [1, -1, -3], "further_charges_may_be_stable": true, "transition_levels": [{"charges": "+1/-1", "above_valence_band_eV": 4.38, "below_conduction_band_eV": 2.46}, {"charges": "-1/-3", "above_valence_band_eV": 6.09, "below_conduction_band_eV": 0.76}]}, "ground_state": {"method": "r²SCAN", "program": "our DFT code", "energy_above_hull_meV_per_atom": 0, "magnetic_order": "none"}, "notes_on_the_results": {"notes": ["Charges from +1 to −3 were calculated, in a supercell of 92 atoms whose images lie 11.6 Å apart. There, at one mean-value k-point, away from Γ, VASP relaxed 18 defect structures with PBEsol, and then, with r²SCAN, the best at each charge that the defect held. A relaxation stops, often at its first step in the second functional, once it is predicted to gain under 4 meV more in the first or 8 meV in the second, and that gain is counted. One that runs out of steps may have up to 50 meV left. The size correction (after Kumagai and Oba) uses a static permittivity of 8.1.", "VASP then ran DD-RSH-CAM on five of the defect's structures and on the perfect cell, with the atoms held. Those are the states that were stable in r²SCAN or might become so, and the hybrid hasn't tested any other charge. The valence-band top is the perfect cell's highest level, moved by r²SCAN's step from its k-point to the true top, and the gap of 6.8 eV is DD-RSH-CAM's by our DFT code. DD-RSH-CAM's share of exact exchange falls from 100% at short range to 24% at long range, which is the inverse of the crystal's electronic permittivity, and is half way between at 0.3 Å.", "As the Fermi level rises through the gap, the defect's charge goes from +1 to −1, then −3. (+1/−1) lies 4.38 eV above the valence-band top and 2.46 eV below the conduction-band bottom. It takes more than one electron at once (negative U), and there the charge 0 lies 0.15 eV higher. (−1/−3) lies 6.09 eV above the valence-band top and 0.76 eV below the conduction-band bottom. It takes more than one electron at once, but there the charge −2 lies 0.03 eV higher, so near that a negative U isn't shown.", "Counting from the valence-band top, the study from r²SCAN's energies, in HSE06's gap of 5.8 eV, has (+1/−1) at 3.51 eV; (−1/−3) at 5.12 eV. That puts (+1/−1) 2.31 eV and (−1/−3) 0.71 eV below HSE06's conduction-band bottom.", "At a charge of +1, it has 2 Zn at 2.04 Å, where S had 4 Zn at 2.35 Å (of which 2 Zn are now 3.30 Å away), and lies 0.6 Å off the site. At a charge of −1, it has 3 Zn at 2.03 to 2.39 Å, where S had 4 Zn at 2.35 Å (of which 1 Zn is now 3.14 Å away), and lies 1.3 Å off the site. At a charge of −3, it has 3 Zn at 2.03 to 2.39 Å, where S had 4 Zn at 2.35 Å (of which 1 Zn is now 3.26 Å away), and lies 1.7 Å off the site, and 2 Zn atoms have moved 0.9 to 1.2 Å off their sites."]}, "run_times": {"this_property": ["Our DFT code, r²SCAN DFPT permittivity and Born charges with their ground state (23 atoms, 32 k-points, further k-points of its own for the field's response): 13 s on 16 vCPUs (AMD EPYC).", "Our DFT code, RPA@r²SCAN dielectric matrix at one q-point with its ground state (23 atoms, 2 k-points, 1,140 empty bands, 150 eV screening cutoff): 20 s on 16 vCPUs (AMD EPYC).", "Our DFT code, DD-RSH-CAM single point (23 atoms, 3×3×3 k-mesh): 31 s on 16 vCPUs (AMD EPYC).", "Our DFT code, DD-RSH-CAM's screened stand-in single point with band energies (23 atoms, 3×3×3 k-mesh, bands at 4 k-points): 72 s on 16 vCPUs (AMD EPYC).", "Our DFT code, r²SCAN single point (23 atoms, 32 k-points): 10 s on 4 vCPUs (AMD EPYC).", "Our DFT code, HSE06 single point with band energies (23 atoms, 3×3×3 k-mesh, bands at 4 k-points): 62 s on 16 vCPUs (AMD EPYC).", "Our DFT code, r²SCAN single point with band energies (23 atoms, 4×4×4 k-mesh, bands at 4 k-points): 13 s on 4 vCPUs (AMD EPYC).", "Our DFT code, r²SCAN DFPT Γ-point phonons, permittivity and Born charges with their ground state (23 atoms, 32 k-points, further k-points of its own for the field's response): 43 s on 16 vCPUs (AMD EPYC).", "pydefect, finite-size charge corrections, 23 runs: 2 to 3 s each on 4 vCPUs, summing to 49 s.", "Its runs, timed or not, include those on the perfect crystal, and the semilocal search for the defect's structures."]}}